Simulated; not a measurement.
{"property": "capture of carriers at a defect's level", "host": "wurtzite GaN", "formula": "GaN", "space_group": "P6_3mc", "defect": "Ir on a site of Ga", "symbol": "Ir_Ga", "level": "(0/-1)", "series": ["Capture at the levels of Ir_Ga in wurtzite GaN", "Capture at the (0/-1) level of Ir_Ga in wurtzite GaN, alone and with a neighbouring defect", "Capture at the (0/-1) level of defects on a site of Ga in wurtzite GaN", "Capture at the (0/-1) level of Ir on a cation's site, in several hosts"], "method": "Every value is calculated by DFT, and not measured, in our plane-wave PAW DFT code. Each is under its method's name: the screened hybrid HSE06; DD-r²SCAN, which is r²SCAN with a share of 1/ε∞ = 0.184 of unscreened exact exchange; the middle-range hybrid HISS; or plain r²SCAN, whose gap is too narrow. The cell has 156 sites, on r²SCAN's lattice, with one mean-value k-point and smooth cutoffs centred on 480 eV (HSE06 and HISS) and 570 eV (DD-r²SCAN and r²SCAN). Each charge's start came from a search of many sites, shapes and spins in r²SCAN and HSE06. HSE06 relaxed those starts. To find two states that a downhill path joins, one charge's structure is then given the other charge and relaxed. Each method relaxed both states at those spins, and followed each along the line through the minima, with closed shells kept unpolarised. Lower electronic states were searched for at both minima's structures, and not at the other points. The points take a looser SCF tolerance than the default, which moved a test's energy by under 0.2 meV. Where the carrier leaves its orbital on the defect, the difference of the two curves is extended as a straight line. Levels have Kumagai and Oba's correction (Phys. Rev. B 89, 195205), and count from that method's own band edges. The ions beyond the cell are added, as a second vibration that a point charge displaces, to the relaxation energies, Huang–Rhys factors, light, barriers and cross-sections. Cross-sections follow Alkauskas, Yan and Van de Walle (Phys. Rev. B 90, 075202), on each method's anharmonic curves. All take HSE06's electron–phonon coupling with the bands within 26 meV of the edge, uncorrected for the cell's charge, and a point charge's Sommerfeld factor at HSE06's harmonic mean mass. That analysis is by our own code. There is no spin–orbit coupling, dispersion term, vibrational entropy or narrowing of the gap by vibrations.", "lab_check": {"result": "This kind missed most of the marks that were set before it was compared with measurements. Only its levels passed. The figures are HSE06's, mostly for Si, Ge and GaN, and no gate oxide or silicon nitride was checked.", "levels": "Passed in HSE06 and DD-r²SCAN, and missed in the other two. 55 of 57 were found, and missed by 0.13 eV on average (10% of the gap), and by up to 0.67. DD-r²SCAN's missed by 0.13, HISS's by 0.18 and r²SCAN's by 0.28. Differences within a host missed by 0.14 eV, which is 90% of their mean size, though those over 0.2 eV had the right sign in 93% of pairs. The only three in oxides (Ga₂O₃ and ZnO) were all about 0.4 eV too shallow (34 to 71% of their depth). HSE06's gaps of GaN and AlN are 8% too narrow, and the other hybrids' 5 to 16% too wide. Oxides' gaps may be further off.", "relaxation_energies": "Missed. 20 were too large by 0.17 eV on average (53% of the measured mean), as an offset and not a factor, and the other hybrids' were larger still. In GaN about 0.07 eV of that comes from how the measured ones are defined. Changes within a host were good to 28%, and those over 0.1 eV had the right sign in 96% of pairs. Ten phonon energies were 37% too low, largely as they leave out the ions beyond the cell.", "light": "Missed. All 16 energies were too low, by 0.45 eV on average (17%; DD-r²SCAN's missed by 12% and HISS's by 11%) and by up to 1.3 in ZnO, though changes over 0.2 eV within a host all had the right sign. Ten widths in GaN were within 11% on average, but their order was unreliable.", "cross_sections": "Missed badly. 30 of 44 got a value. The 16 that release under three times their relaxation energy were off by a median factor of 10, and by up to 10⁵. The other 14 were off by a median factor of about 6,000, and by up to 10¹⁰ or more, nearly all too low, as were all 7 at attractive centres.", "barriers": "Missed. The cross-sections' own had a value for only 11, which missed by 0.02 eV on average, or as much as their size. Of the 16 classical barriers on the curves, 8 were under 0.1 eV, and the rest were 0.12 to 2.3 eV. So a high barrier or a small cross-section here doesn't show that the real capture is slow."}, "known_error": "A random sample, of 69 levels of 25 defects, was repeated in HSE06 in a cell about twice as large, at one k-point. In gaps over 2 eV the levels moved by 0.3% of the gap on average, the relaxation energies by 1.5% of their mean and the barriers by 5% of theirs. In narrower gaps those were 1.3%, 7% and 27%, the last mostly in a few cases. Cross-sections typically moved under twofold, but at worst by over 10⁵ (in Ge). By the later, fuller set of those repeats, about one in nine distances between the minima, and one in seven Huang–Rhys factors, moved by 10% or more. Searching 26 crossings in all coordinates changed their barriers by about 20% of their mean, and lowered 5 by over 0.1 eV. In a small cell, VASP's HSE06 repeated 172 sums of the two relaxation energies to 0.3% of their mean in the wider gaps, and to 0.5% in the narrower. In one more it ended in another electronic state, and was 55% higher. A barrier that rests on an extended curve is rough. Searching 47 defects again, with three times the random moves, found a state that was over 0.1 eV lower at 5 of their 154 stable charges (3%), all in oxides.", "definitions": "Q is the mass-weighted distance along the straight line from the higher charge's minimum (x = 0) to the lower's (x = 1). A charge's relaxation energy is its energy at the other's structure above its own minimum. Its phonon energy is from the cell's curvature along Q about that minimum, and its Huang–Rhys factor counts the phonons in its relaxation. A barrier on the curves is the least classical energy at which the two states meet, with the carrier at its band's edge. Tunnelling or a crossing off the line can make a real activation energy far lower, and a repulsive centre's field adds to it. Marcus's is (released − λ)²/4λ, for the mean relaxation energy λ, where the two are within twofold. A capture is inverted if it releases more than the final charge's relaxation energy. Light's energies are vertical ones, between the level and that band's edge. They're given where they lie in the gap and both charges keep the carrier on the defect, and don't show that it glows. A width is at half height, for a Gaussian. It takes one vibration along the line for all those in the cell, and so is narrower than they would give wherever soft and stiff ones both take part. A cross-section is for direct capture by many phonons alone, into one final structure, and is the coefficient over √(3kT/m), with the density-of-states mass. It leaves out capture through excited or hydrogen-like states, other vibrations, Auger capture and light, so a real one can be far larger. The carrier is taken to be in its band, though many oxides trap holes by themselves. A host's atom between the sites, with an empty site beside it, has sometimes just swung aside by about 1 Å, with its bonds whole. A small v is a vacancy.", "band_gap_eV": {"HSE06": 3.21, "DD-r²SCAN": 3.69, "HISS": 4.06, "r²SCAN": 2.36}, "level_above_valence_band_eV": {"HSE06": 2.57, "DD-r²SCAN": 2.7, "HISS": 2.82, "r²SCAN": 2.1}, "distance_between_the_minima_u½Å": {"HSE06": 2.5, "DD-r²SCAN": 2.64, "HISS": 2.17, "r²SCAN": 3.04}, "longest_move_of_an_atom_Å": {"HSE06": 0.23, "DD-r²SCAN": 0.22, "HISS": 0.23, "r²SCAN": 0.22}, "part_of_each_relaxation_energy_from_ions_beyond_the_cell_eV": 0.14, "states": [{"charge": 0, "net_spin_μB": 2, "structure_in_HSE06": "One Ir lies on a 4-fold site of Ga, with 4 N at 2.01 to 2.08 Å.", "relaxation_energy_eV": {"HSE06": 0.66, "DD-r²SCAN": 0.67, "HISS": 0.72, "r²SCAN": 0.61}, "phonon_energy_meV": {"HSE06": 27, "DD-r²SCAN": 26, "HISS": 33, "r²SCAN": 21}, "Huang_Rhys_factor": {"HSE06": 21.0, "DD-r²SCAN": 22.0, "HISS": 19.0, "r²SCAN": 24.0}}, {"charge": -1, "net_spin_μB": 3, "structure_in_HSE06": "One Ir lies on a 4-fold site of Ga, with 4 N at 2.11 to 2.14 Å.", "relaxation_energy_eV": {"HSE06": 0.66, "DD-r²SCAN": 0.7, "HISS": 0.73, "r²SCAN": 0.62}, "phonon_energy_meV": {"HSE06": 26, "DD-r²SCAN": 26, "HISS": 32, "r²SCAN": 21}, "Huang_Rhys_factor": {"HSE06": 21.0, "DD-r²SCAN": 23.0, "HISS": 20.0, "r²SCAN": 24.0}}], "electron_capture": {"reaction": "Ir_Ga(0) + e⁻ → Ir_Ga(-1)", "centre": "neutral", "energy_released_eV": {"HSE06": 0.64, "DD-r²SCAN": 0.99, "HISS": 1.24, "r²SCAN": 0.27}, "barrier_on_the_curves_eV": {"HSE06": 0.0, "DD-r²SCAN": 0.03, "HISS": 0.09, "r²SCAN": 0.05}, "Marcus's_barrier_eV": {"HSE06": 0.0, "DD-r²SCAN": 0.03, "HISS": 0.09, "r²SCAN": 0.05}, "emitted_light_eV": {"DD-r²SCAN": 0.29, "HISS": 0.51}, "absorbed_light_that_frees_the_carrier_eV": {"HSE06": 1.3, "DD-r²SCAN": 1.66, "HISS": 1.96, "r²SCAN": 0.88}, "direct_multiphonon_cross_section_at_300_K_cm²": {"HSE06": 3.3e-15, "DD-r²SCAN": 1.7e-15, "HISS": 2.7e-16, "r²SCAN": 5.2e-16}, "its_range_among_the_hybrids_in_decades": 1.1, "in_HSE06": {"coupling_eV_per_u½Å": 0.02, "coupling_taken_at": "Ir_Ga(-1)", "Sommerfeld_factor_at_300_K": 1.0, "coefficient_at_300_K_cm³_per_s": 8.5e-08, "cross_section_cm²": {"150 K": 5.4e-15, "450 K": 2.3e-15}, "its_activation_energy_near_300_K_eV": -0.02}}, "hole_capture": {"reaction": "Ir_Ga(-1) + h⁺ → Ir_Ga(0)", "centre": "attractive", "energy_released_eV": {"HSE06": 2.57, "DD-r²SCAN": 2.7, "HISS": 2.82, "r²SCAN": 2.1}, "barrier_rests_on_an_extended_curve_in": "HSE06, DD-r²SCAN, HISS and r²SCAN", "Marcus's_barrier_eV": {"HSE06": 1.39, "DD-r²SCAN": 1.48, "HISS": 1.51, "r²SCAN": 0.9}, "emitted_light_eV": {"HSE06": 1.91, "DD-r²SCAN": 2.03, "HISS": 2.1, "r²SCAN": 1.49}, "its_width_at_0_K_eV": {"HSE06": 0.38, "DD-r²SCAN": 0.37, "HISS": 0.41, "r²SCAN": 0.35}, "absorbed_light_that_frees_the_carrier_eV": {"DD-r²SCAN": 3.4, "HISS": 3.55}, "doubts_on_the_cross_section": "In HSE06 the capture releases over three times its relaxation energy, where one vibration gives far too little, and other routes usually take over. An attractive centre often captures much faster through its hydrogen-like states.", "direct_multiphonon_cross_section_at_300_K_cm²": {"HSE06": "under 1e-24", "DD-r²SCAN": "under 1e-24", "HISS": "under 1e-24", "r²SCAN": 3.1e-23}, "in_HSE06": {"coupling_eV_per_u½Å": 0.0047, "coupling_taken_at": "Ir_Ga(0)", "Sommerfeld_factor_at_300_K": 12.0}}, "agreement_between_methods": {"the_level_lies": {"in the gap's upper half": "HSE06, DD-r²SCAN, HISS and r²SCAN"}, "the_lower_barrier_on_the_curves_is": {"the electron's": "HSE06, DD-r²SCAN, HISS and r²SCAN"}, "the_electron's_capture_is": {"not inverted": "HSE06 and r²SCAN", "inverted": "DD-r²SCAN and HISS"}, "the_hole's_capture_is": {"inverted": "HSE06, DD-r²SCAN, HISS and r²SCAN"}, "range_of_λ_among_the_hybrids_as_percent_of_its_mean": 10}, "atoms_in_HSE06": {"orbital_that_takes_the_carrier": "By Löwdin's projections at x = 0.5 and one k-point, which can make like atoms differ, it has 51% on Ir1 (mostly d), 19% on N1 (mostly p) and 5% on N2 (mostly p), and 2% on the half of the atoms that is furthest from the defect.", "bonds_and_near_distances_that_change_most_Å_from_0_to_-1": ["N1–Ir1 2.014 → 2.114", "N2–Ir1 2.066 → 2.139", "N3–Ir1 2.074 → 2.140", "N1–Ga3 1.962 → 1.900", "Ga2–N1 1.961 → 1.900", "N1–Ga1 1.959 → 1.899"], "columns": "atom | place at x = 0, in Å from the defect's middle | move to x = 1, in Å | moments at x = 0 and 1, in μB | Bader charges likewise", "nearest_atoms": ["Ir1 | 0.00 0.00 0.00 | 0.00 0.01 0.14 | 1.23 1.97 | 0.93 0.66", "N1 | 0.00 0.00 2.01 | 0.00 0.00 0.23 | 0.03 0.12 | -1.45 -1.59", "N2 | -1.72 -0.98 -0.58 | 0.00 0.00 -0.06 | 0.14 0.14 | -1.53 -1.58", "N3 | 1.73 -0.98 -0.58 | 0.00 -0.01 -0.05 | 0.14 0.14 | -1.54 -1.58", "N4 | 0.01 2.00 -0.58 | 0.00 0.01 -0.05 | 0.14 0.14 | -1.54 -1.58", "N5 | 0.01 0.01 -3.10 | 0.00 0.00 -0.07 | 0.00 0.01 | -1.68 -1.68", "Ga1 | -1.60 -0.92 2.65 | 0.01 0.00 0.04 | 0.01 0.02 | 1.69 1.69", "Ga2 | 1.61 -0.92 2.65 | -0.01 0.00 0.04 | 0.01 0.02 | 1.69 1.69", "Ga3 | 0.00 1.86 2.65 | 0.00 -0.01 0.04 | 0.01 0.02 | 1.69 1.69"]}, "curves_in_HSE06": {"columns": "x | Q in u½Å | the cell's energy in eV above its own minimum, of Ir_Ga(0) | of Ir_Ga(-1). Brackets mark a point that the curve leaves out, as one charge's electrons are changing their state there or before it, and a dash one that wasn't obtained.", "points": ["-2.21 | -5.53 | 2.605 | –", "-1.62 | -4.06 | 1.401 | –", "-1.06 | -2.66 | 0.601 | (1.962)", "-0.52 | -1.29 | 0.141 | 1.155", "0.00 | 0.00 | 0.000 | 0.512", "0.25 | 0.63 | 0.033 | 0.289", "0.50 | 1.25 | 0.131 | 0.129", "0.75 | 1.88 | 0.293 | 0.032", "1.00 | 2.50 | 0.516 | 0.000", "1.52 | 3.81 | (1.073) | 0.139", "2.09 | 5.22 | – | 0.594", "2.68 | 6.70 | – | 1.389", "3.32 | 8.30 | – | 2.585"]}, "host_crystal": {"primitive_cell_Å": ["3.1839 0.0000 0.0000", "-1.5920 2.7574 0.0000", "0.0000 0.0000 5.1846"], "supercell_matrix": [[3, -1, 1], [-2, -3, 2], [1, -2, -2]], "nearest_image_Å": 12.6, "means_over_directions_in_r²SCAN": {"optical_permittivity": 5.43, "static_permittivity": 9.95, "mean_longitudinal_optical_phonon_meV": 91}, "masses_of_one_band_and_valley_in_HSE06": {"electron": {"density_of_states": 0.2, "harmonic_mean": 0.2}, "hole": {"density_of_states": 1.4, "harmonic_mean": 0.51}}}, "run_times": ["HSE06 relaxation and search for lower electronic states in our DFT code, 2 runs (156 atoms): 21 to 64 s each on one H200.", "HSE06 relaxation and search for lower electronic states in our DFT code (156 atoms): 55 s on one H100.", "HSE06 in our DFT code: both charges' relaxations, the points of both curves, and the searches for lower electronic states (156 atoms): 249 s on one H200.", "HSE06 relaxation of the perfect supercell, and band edges in the primitive cell, in our DFT code (156 atoms): 19 s on one H200.", "HSE06 electron–phonon couplings with the band edges in our DFT code (156 atoms): 145 s on one H200.", "DD-r²SCAN in our DFT code: both charges' relaxations, the points of both curves, and the searches for lower electronic states (156 atoms): 336 s on one H200.", "DD-r²SCAN relaxation of the perfect supercell, and band edges in the primitive cell, in our DFT code (156 atoms): 23 s on one H200.", "HISS in our DFT code: both charges' relaxations, the points of both curves, and the searches for lower electronic states (156 atoms): 304 s on one H200.", "HISS relaxation of the perfect supercell, and band edges in the primitive cell, in our DFT code (156 atoms): 28 s on one H200.", "r²SCAN in our DFT code: both charges' relaxations, the points of both curves, and the searches for lower electronic states (156 atoms): 862 s on 32 vCPUs (AMD EPYC).", "r²SCAN relaxation of the perfect supercell, and band edges in the primitive cell, in our DFT code (156 atoms): 24 s on 32 vCPUs (AMD EPYC)."]}